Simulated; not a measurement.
{"formula": "Sc2Se3", "space_group": "R-3", "property": "Seebeck coefficient against doping and temperature", "of": {"carriers": "holes"}, "method": {"name": "Boltzmann equation at a constant relaxation time, on HSE06's bands with spin–orbit coupling, as our own script fitted them to its levels and r²SCAN's", "program": "The DFT code and BoltzTraP2 26.3.1", "known_error": "In our only tests with gaps over 1 eV in r²SCAN, on three oxides and TiCoSb, whose gaps reach 2.2 eV, it fell short of all 14 measured coefficients, typically by a third."}, "notes": ["BoltzTraP2 interpolated the bands from 367 k-points that symmetry leaves distinct, and misses further points near the edges by about 1 meV.", "Each mass is that of one parabolic band with as many holes and the same conductivity or Seebeck coefficient.", "The values without an axis are for grains of all orientations side by side.", "While one sign of carrier conducts, the coefficient depends on how the relaxation time changes with energy, and not on its length. The second set of values has scattering in proportion to the density of states, which in doped crystals missed measurements by more, nearly always falling short, and sometimes had the wrong sign.", "The highest power factor is sought among the dopings of 10¹⁷ to 10²¹ per cm³ that give the coefficient the carriers' own sign, and leave the Fermi level within 0.5 eV of the gap.", "Doping only moves the Fermi level in the static crystal's bands, which is crude at 10²¹ per cm³. Phonon drag and polarons are left out, and whether the crystal can be so doped or so heated isn't calculated.", "The remaining notes are on the crystal's structure and ground state.", "The gap in r²SCAN is typically 20 to 30% too narrow, by our tests."], "caution": "Some of these results are doubtful; see the notes after them.", "values": {"net_doping_per_cm3": [1e+18, 1e+19, 1e+20, 1e+21], "seebeck_coefficient_microvolt_per_K": {"300 K": [408, 225, 94, 28], "600 K": [530, 336, 164, 57], "900 K": [598, 402, 217, 86]}, "seebeck_coefficient_with_scattering_by_density_of_states_microvolt_per_K": {"300 K": [325, 147, 47, 4], "600 K": [440, 248, 94, 10], "900 K": [508, 312, 136, 21]}, "seebeck_coefficient_by_axis_microvolt_per_K": {"a": {"300 K": [403, 219, 92, 30], "600 K": [525, 331, 162, 60], "900 K": [597, 401, 218, 89]}, "c": {"300 K": [440, 255, 104, 20], "600 K": [550, 354, 169, 45], "900 K": [604, 406, 216, 74]}}, "conductivity_over_relaxation_time_1e18_per_ohm_m_s": {"300 K": [0.061, 0.59, 5.2, 35], "600 K": [0.053, 0.52, 4.9, 34], "900 K": [0.047, 0.47, 4.4, 33]}, "conductivity_over_relaxation_time_by_axis_1e18_per_ohm_m_s": {"a": {"300 K": [0.078, 0.75, 6.2, 43], "600 K": [0.065, 0.64, 5.8, 42], "900 K": [0.057, 0.57, 5.3, 40]}, "c": {"300 K": [0.027, 0.27, 3.2, 19], "600 K": [0.029, 0.29, 3.0, 19], "900 K": [0.027, 0.27, 2.7, 18]}}, "undoped_seebeck_coefficient_microvolt_per_K": {"900 K": 386}, "undoped_seebeck_coefficient_with_scattering_by_density_of_states_microvolt_per_K": {"900 K": 872}, "undoped_seebeck_coefficient_by_axis_microvolt_per_K": {"a": {"900 K": 344}, "c": {"900 K": 593}}, "undoped_conductivity_over_relaxation_time_1e18_per_ohm_m_s": {"900 K": 0.00037}, "undoped_conductivity_over_relaxation_time_by_axis_1e18_per_ohm_m_s": {"a": {"900 K": 0.00046}, "c": {"900 K": 0.00019}}, "undoped_carriers_of_each_sign_per_cm3": {"900 K": 5500000000000000.0}, "fermi_level_below_the_valence_band_top_eV": {"300 K": [-0.05, 0.01, 0.13, 0.41], "600 K": [-0.18, -0.05, 0.1, 0.39], "900 K": [-0.33, -0.15, 0.06, 0.37]}, "conductivity_mass_in_electron_masses": {"300 K": [0.46, 0.48, 0.54, 0.81], "600 K": [0.53, 0.54, 0.58, 0.83], "900 K": [0.6, 0.6, 0.63, 0.86]}, "seebeck_mass_in_electron_masses": {"300 K": [0.52, 0.55, 0.72, 0.95], "600 K": [0.66, 0.68, 0.75, 0.97], "900 K": [0.75, 0.76, 0.8, 1.0]}, "highest_power_factor_over_relaxation_time_1e10_W_per_m_K2_s": {"300 K": 4.6, "600 K": 14, "900 K": 25}, "doping_at_that_power_factor_per_cm3": {"300 K": 9e+19, "600 K": 2e+20, "900 K": 4e+20}, "seebeck_coefficient_at_that_power_factor_microvolt_per_K": {"300 K": 100, "600 K": 122, "900 K": 126}, "gap_of_these_bands_eV": 1.68}, "structure": {"cell": {"a": 6.688, "c": 19.092}, "sites": [["Sc", "3a", 0, 0, 0], ["Sc", "3b", 0, 0, 0.5], ["Sc", "6c", 0, 0, 0.1778], ["Se", "18f", 0.0086, 0.3516, 0.7531]], "relaxed_in": "r²SCAN", "starting_structure": "a calculated one from the Open Quantum Materials Database"}, "ground_state": {"method": "r²SCAN", "program": "dft", "energy_above_hull_meV_per_atom": 18, "magnetic_order": "none"}, "notes_on_the_results": {"notes": ["The bands are r²SCAN's, corrected by a fit to HSE06's own levels at 34 k-points. Near the edges the fit misses a point that is left out of it by about 2 meV, on average.", "The bands have a gap of 1.68 eV, against a gap of 1.17 eV in r²SCAN with spin–orbit coupling.", "Within 0.3 eV of their top, the valence bands have maxima at Γ (one valley) and at Γ (one valley, 0.07 eV lower).", "The undoped values hang on the gap, and the coefficient above all on the assumption that electrons and holes have the same relaxation time. At 900 K they hold only for a perfect crystal, since a real one's defects can outnumber so few carriers. At 900 K the coefficient can be tens of μV/K off, since the sums count no state over 18 kT from the Fermi level. At 300 and 600 K the gap is too wide for the sums to give them.", "The remaining notes are on the crystal's structure and ground state.", "The crystal lies 18 meV per atom above another structure of this formula, one from the Materials Project in space group Fddd."]}, "run_times": {"this_property": ["r²SCAN+SOC single point with band energies, 8 runs (10 atoms, 50 k-points): from 8 s (bands at 4 k-points) to 33 s (bands at 93 k-points) on 16 vCPUs (AMD EPYC), summing to 2.7 min.", "Gaussian-process model of a hybrid's correction to the bands, 3 runs: 1 to 2 s each on 4 vCPUs (Intel Xeon), summing to 4 s.", "HSE06+SOC single point with band energies, 2 runs (10 atoms, 16 k-points, light settings): 2.0 min (bands at 12 k-points) and 2.7 min (bands at 18 k-points) on 16 vCPUs (AMD EPYC).", "BoltzTraP2, band interpolation and Boltzmann transport (10 atoms, 8 bands, 367 irreducible k-points): 5 s on 4 vCPUs (Intel Xeon).", "BoltzTraP2, band interpolation and search for valleys (10 atoms, 8 bands, 367 irreducible k-points): 3 s on 4 vCPUs (Intel Xeon).", "Together these used 2.0 vCPU-hours."]}}